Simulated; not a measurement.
{"formula": "Mg2Co3CrS8", "space_group": "R-3m", "property": "band gap", "method": {"name": "HSE06, without phonons or spin–orbit coupling", "program": "dft", "known_error": "In our tests on 44 magnetic insulators of 3d metals, HSE06 missed the measured gap, mostly an edge of absorption, by 0.7 eV on average, and was usually too wide."}, "notes": ["Whether the gap is direct is judged in the zone of the magnetic cell, which is twice as large as the crystal's primitive cell and folds its bands.", "If this gap lies between the filled and the empty d levels of Co, HSE06 may overstate it, since in pyrite it sets such levels over 1 eV farther apart than GW does (Zhang and Jiang, 2021, Front. Chem. 9, 747972).", "HSE06 can open a false gap in a magnetic chalcogenide, pnictide or intermetallic compound of V, Cr, Fe, Co or Ni that is really a metal, or make a real gap far too wide: in one of our tests three times the measured one.", "The remaining notes are on the crystal's structure and ground state.", "r²SCAN can choose the wrong magnetic order, or give one to a crystal that really has none."], "structure": {"cell": {"a": 6.966, "c": 17.15}, "sites": [["Mg", "6c", 0, 0, 0.3749], ["Co", "9d", 0.5, 0, 0.5], ["Cr", "3a", 0, 0, 0], ["S", "6c", 0, 0, 0.2322], ["S", "18h", 0.1481, 0.8519, 0.0926]], "relaxed_in": "r²SCAN", "starting_structure": "a calculated one from the Materials Project"}, "values": {"band_gap_eV": 1.91, "gap_type": "indirect", "least_direct_gap_eV": 2.28}, "ground_state": {"method": "r²SCAN", "program": "dft", "energy_above_hull_meV_per_atom": 74, "band_gap_eV": 1.08, "magnetic_order": "antiferromagnetic"}, "run_times": {"this_property": ["HSE06 single point with band energies (28 atoms, 25 k-points, bands at 4 k-points, spin-polarised): 1.8 min on 32 vCPUs (AMD EPYC)."]}}